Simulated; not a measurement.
{"formula": "SiSe2", "space_group": "I4/mcm", "property": "relaxed structure and formation energy", "method": {"name": "r²SCAN+rVV10", "program": "dft", "known_error": "On crystals of molecules or chains in our tests, it missed measured formation enthalpies by 0.07 eV per atom and volumes by 3% on average. Its competing phases and elements may have used one too. Put on one zero, their energies agreed within 0.13 meV per atom in nine of ten, but about one magnetic run in fifty ended in another state."}, "notes": ["A learned potential took the relaxation's first steps, and DFT finished it. No distortion of lower symmetry was looked for, except any that an order of spins or orbitals brings, so the crystal may be unstable against one.", "The hull is built from a list of measured and predicted phases of these elements, in the same method. Most of those were relaxed by a learned potential and then loosely by DFT, which in a few left the potential's cell as it was.", "The formation energy is relative to diamond Si and trigonal Se.", "The list of phases keeps few compounds that are far from stable, so others may well be bound, and the lowest mixture would then be lower.", "The gap in r²SCAN+rVV10 is typically 20 to 30% too narrow, by our tests."], "caution": "Some of these results are doubtful; see the notes after them.", "values": {"formation_energy_eV_per_atom": -0.474, "energy_above_hull_meV_per_atom": 30, "cohesive_energy_eV_per_atom": 3.88, "band_gap_eV": 1.91, "gap_is_direct": true, "least_direct_gap_eV": 1.91, "density_g_per_cm3": 3.42, "volume_Å3_per_atom": 30.13, "magnetic_order": "none", "dimensions_of_bonding": 1, "is_polar": false, "nearest_neighbours_Å": {"Si–Se": 2.28}, "neighbours": {"Si": "4 Se at 2.28 Å [SiSe₄ tetrahedron, angles 99 to 115°]", "Se": "2 Si at 2.28 Å (81° apart)"}, "shortest_distances_of_other_pairs_Å": {"Si–Si": 2.95}, "lowest_mixture_of_other_formulas": [{"formula": "Se", "share_of_atoms": 0.667}, {"formula": "Si", "share_of_atoms": 0.333}], "energy_above_that_mixture_meV_per_atom": -474}, "measured": ["Measured on SiSe2 (phase not stated): band gap 2.4 eV.", "Measured on SiSe2 (phase not stated): cohesive energy 3.61 eV per atom (heats of formation).", "Measured on SiSe2 (Ibam): density 3.65 g/cm³.", "Measured on SiSe2 (phase not stated): density 3.665 g/cm³.", "Measured on SiSe2 (Ibam): formation enthalpy -0.61 eV/atom (298 K, thermochemical tables).", "Measured on SiSe2 (phase not stated): formation enthalpy -177.6 kJ/mol (single crystal, 298.15 K, fluorine combustion calorimetry).", "Measured on SiSe2 (Ibam): formation enthalpy -180 kJ/mol (298 K, thermochemical tables).", "Measured on SiSe2 (Ibam): volume 28.28 Å³/atom (diffraction).", "Measured on SiSe2 (Ibam): volume 28.25 Å³/atom (diffraction)."], "structure": {"cell": {"a": 7.822, "c": 5.91}, "sites": [["Si", "4b", 0, 0.5, 0.25], ["Se", "8h", 0.1573, 0.6573, 0]], "relaxed_in": "r²SCAN+rVV10", "before_relaxation": {"source": "a calculated one from the Materials Project", "space_group": "I4/mcm", "cell": {"a": 8.14, "c": 5.918}, "sites": [["Si", "4b", 0, 0.5, 0.25], ["Se", "8h", 0.1512, 0.6512, 0]]}}, "notes_on_the_results": {"notes": ["In a separate calculation of its elastic constants at 0 K, a strain lowered the structure's energy, so it came out mechanically unstable. These values are for it undistorted.", "The strongest bonds, judged by their lengths, form chains, and the shortest contact between those is Se–Se at 3.60 Å.", "The crystal lies 30 meV per atom above another structure of this formula, one built by analogy with a form of SiS₂, in space group P2_1/c, whose strongest bonds, judged by their lengths, form layers. That structure has a formation energy of −0.504 eV per atom and 26.6 Å³ per atom, and is listed with 12 atoms in its primitive cell. On its own mesh of k-points, that structure's gap is 2.6 eV in r²SCAN+rVV10.", "No moments survive from a start with parallel spins.", "The band gap is direct, at the zone-boundary point k = (1, 0, 0). Here k is in the reciprocal axes of the conventional cell."]}, "run_times": {"relaxation_and_ground_state": ["The learned potential PET-MAD, first guess at the structure, which DFT may not use (6 atoms): 18 s on 4 vCPUs (AMD EPYC).", "r²SCAN+rVV10 single point (6 atoms, 45 k-points, spin-polarised): 7 s on 4 vCPUs (AMD EPYC).", "r²SCAN+rVV10 relaxation (6 atoms, 45 k-points, 6 steps): 11 s on 4 vCPUs (AMD EPYC).", "r²SCAN+rVV10 relaxation (6 atoms, 256 k-points, 5 steps): 8 s on 16 vCPUs (AMD EPYC).", "r²SCAN+rVV10 single point with band energies, 3 runs (6 atoms, 45 k-points): from 6 s (bands at 14 k-points) to 18 s (bands at 60 k-points) on 4 vCPUs (AMD EPYC), summing to 31 s.", "Together these used 6.6 vCPU-minutes."]}}